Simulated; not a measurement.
{"formula": "K3VO3S", "space_group": "P2_1/m", "property": "point defect", "of": {"defect": "Ba on K's site", "site": ["K", "2e", 0.2551, 0.25, 0.4996]}, "method": {"name": "r²SCAN supercell at one k-point, searched from several starting structures in PBEsol, corrected for its size, and set against HSE06's band edges", "program": "VASP 6.6.1, with our DFT code for the band edges and the permittivity, our DFT code for the search for higher spins, and pydefect 0.10.1 for the correction"}, "notes": ["Charges from +1 to −1 were calculated, in a supercell of 64 atoms whose images lie 11.3 Å apart. There, at one mean-value k-point, away from Γ, VASP relaxed twelve defect structures with PBEsol, and then, with r²SCAN, the best at each charge that the defect held. A relaxation stops, often at its first step in the second functional, once it is predicted to gain under 4 meV more in the first or 8 meV in the second, and that gain is counted. One that runs out of steps may have up to 50 meV left. The size correction (after Kumagai and Oba) uses a static permittivity of 5.9 to 7.6 by axis. Of three sites it is on the one that is lowest at a charge of +1, by 0.15 and 0.19 eV in PBEsol. Its other charges were started only there, and on another site its levels may differ.", "The remaining notes are on the crystal's structure and ground state.", "In a chromate or an alkali metal's vanadate, the gap in r²SCAN can be too wide, as four were by 15 to 23% in our tests."], "caution": "Some of these results are doubtful; see the notes after them.", "values": {"host_band_gap_eV": 4.34, "stable_charges": [1, 0], "further_charges_may_be_stable": true, "transition_levels": [{"charges": "+1/0", "above_valence_band_eV": 3.39, "below_conduction_band_eV": 0.95}], "formation_energy_with_fermi_level_at_valence_band_top_eV": {"+1": -2.44, "0": 0.95}, "formation_energy_with_fermi_level_in_mid_gap_eV": -0.27, "growth_for_these_energies": {"favours_the_defect": "most", "chemical_potentials_from_elements_at_0_K_eV": {"Ba": -2.48, "K": -0.71}, "in_equilibrium_with": ["solid K₂S from the Materials Project", "solid BaV₁₀O₁₅ from the Materials Project", "solid KBaVO₄ from the Materials Project", "solid BaS from the Materials Project"]}, "unpaired_electrons": {"+1": 0, "0": 1}, "capture_of_a_carrier": {"charge_before": 0, "captures": "hole", "zero_phonon_line_eV": 3.39, "relaxation_energy_eV": 0.44, "mean_phonon_energy_meV": 72, "huang_rhys_factor": null, "classical_barrier_to_nonradiative_capture_eV": null, "emission_peak_if_radiative_eV": 2.95, "emission_width_at_300_K_eV": 0.45}}, "structure": {"cell": {"a": 6.595, "b": 5.872, "c": 8.77, "beta": 103.12}, "sites": [["K", "2e", 0.1865, 0.25, 0.0313], ["K", "2e", 0.2551, 0.25, 0.4996], ["K", "2e", 0.7194, 0.25, 0.223], ["V", "2e", 0.8019, 0.25, 0.709], ["O", "2e", 0.6891, 0.25, 0.5157], ["O", "4f", 0.0485, 0.5161, 0.2425], ["S", "2e", 0.5556, 0.25, 0.8475]], "relaxed_in": "r²SCAN", "starting_structure": "a calculated one from the Materials Project"}, "ground_state": {"method": "r²SCAN", "program": "our DFT code", "energy_above_hull_meV_per_atom": 0, "magnetic_order": "none"}, "notes_on_the_results": {"notes": ["Aligned by the mean electrostatic potential, HSE06's valence-band top lies 0.43 eV below r²SCAN's, and its conduction-band bottom 0.52 eV above r²SCAN's, whose gap is 3.39 eV with the supercell's settings. Unless it is said below, a deep level stays put while those edges move, so its depth changes by that edge's shift.", "At a charge of +1, it has 7 O at 2.75 to 3.23 Å, 1 S at 3.26 Å and 2 V at 3.45 Å, where K had 5 O at 2.83 to 2.97 Å, 1 S at 3.24 Å and 2 V at 3.43 Å. At a charge of 0, with one unpaired electron and 64% of the atoms' spin on two V, it has 7 O at 2.75 to 3.28 Å, 1 S at 3.29 Å and 2 V at 3.44 Å, where K had 5 O at 2.83 to 2.97 Å, 1 S at 3.24 Å and 2 V at 3.43 Å. At a charge of −1, with two unpaired electrons and 83% of the atoms' spin on four V, it has 7 O at 2.73 to 3.32 Å, 1 S at 3.26 Å and 2 V at 3.44 Å, where K had 5 O at 2.83 to 2.97 Å, 1 S at 3.24 Å and 2 V at 3.43 Å.", "Where a closed shell's last filled and first empty orbitals lay close in energy and were at least partly localised, our DFT code relaxed it in r²SCAN both without spin and as a triplet. For the charge of −1, where they lay 0.02 eV apart, the triplet was then relaxed in VASP too, and there it lies 1.29 eV lower than the closed shell once the spread carriers have moved with the band edges (0.26 eV lower before), and so takes its place. No state with opposed spins and no net moment was sought.", "At a charge of 0 the defect can capture a hole from the valence-band top, which frees 3.39 eV. The atoms then move, by 1.1 amu^½ Å in mass-weighted distance, and give 0.44 eV to phonons, so the emission peaks at 2.95 eV. Of that relaxation, 0.30 eV is the correction for the cell's size, mostly for the ions' polarisation beyond it. The motion and its forces are only those within the cell. By the forces that set off that motion, the phonons' mean energy is 72 meV. That makes the band 0.42 eV wide at half its height in the cold, and 0.45 eV at 300 K. The classical barrier to capture and the Huang–Rhys factor are too sensitive to the small forces that were left on the initial structure to be given. Any error in HSE06's gap passes into these energies. Stiff modes rule the phonons' mean energy, so a Huang–Rhys factor made from it would be a lower bound. The hole is taken from its band's edge, though by this method it first traps itself in this crystal, by 0.51 eV, which would lower the zero-phonon line by as much. In our tests in GaN, this method's emission peaks were 0.15 to 0.9 eV too low.", "At a charge of −1 the extra electrons spread widely from each of the search's usual starting structures that settled in PBEsol, whose conduction band lies too low. A DX centre isn't ruled out.", "At a charge of −1, but for the move of the conduction-band bottom to HSE06's, electrons are bound hardly more deeply than in the perfect crystal, if at all, and may lie on the host. So that charge isn't counted. Whether a charge more negative than 0 is stable isn't known, since that turns on an energy that this method can't give.", "These numbers aren't settled, and are only for information. With the Fermi level at the valence-band top, the formation energy came out at 4.85 eV at a charge of −1. Counted from the valence-band top, the runs put the level (0/−1) at 3.90 eV.", "O₂ is taken as no richer than at 1000 K and 1 bar, and all else is at 0 K. With the Fermi level less than 2.44 eV above the valence-band top its energy is below zero, so it would form until it had pushed the Fermi level back.", "Each charge's spin was chosen at a k-point that splits degenerate levels, and in PBEsol unless another came close there or a triplet was run as above, so a higher one may be the true one. Only the nearest neighbours are listed, so longer bonds may be left out. In such a compound of V, HSE06's gap may be too wide as well as too narrow, and the levels' depths err with it. The edges' error also passes into the formation energies of charged states, and of those with a shallow or localised carrier."], "on_the_method": {"known_error": "Twenty donors' levels were 0.15 eV from measured ones on average, but the seven deeper than 0.1 eV were 0.4 off and the worst 1.4; formation energies were 0.5 eV off for Schottky and Frenkel pairs, nearly all in halides, and a like calculation of neutral oxygen vacancies was 0.8 eV off."}}, "run_times": {"this_property": ["Our DFT code, r²SCAN single point (16 atoms, 36 k-points): 10 s on 4 vCPUs (Intel Xeon).", "Our DFT code, HSE06 single point with band energies (16 atoms, 18 k-points, bands at 3 k-points): 74 s on 16 vCPUs (AMD EPYC).", "Our DFT code, r²SCAN single point with band energies (16 atoms, 75 k-points, bands at 4 k-points): 15 s on 4 vCPUs (Intel Xeon).", "Our DFT code, r²SCAN DFPT Γ-point phonons, permittivity and Born charges with their ground state (16 atoms, 36 k-points, further k-points of its own for the field's response): 24 s on 16 vCPUs (AMD EPYC).", "pydefect, finite-size charge corrections, 16 runs: 2 to 4 s each on 4 vCPUs, summing to 35 s.", "Our DFT code, r²SCAN relaxation of a supercell's atoms, to compare its spins, 2 runs (64 atoms, 1 k-point): 2.5 min (3 steps) and 12 min (spin-polarised, 5 steps) on 4 vCPUs (Intel Xeon).", "Its runs, timed or not, include those on the perfect crystal, and any on an element, but not those behind its hull of competing phases."]}}